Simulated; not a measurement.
{"formula": "Y4Al2O9", "space_group": "P2_1/c", "property": "point defect", "of": {"defect": "interstitial O"}, "method": {"name": "HSE06 supercell at one k-point, with the atoms held where r²SCAN left them after a search in PBEsol, and corrected for its size", "program": "VASP 6.6.1, with our DFT code for the band gap and the permittivities, and pydefect 0.10.1 for the correction", "known_error": "This sort of defect wasn't checked systematically, but donors' levels deeper than 0.1 eV were 0.3 eV from measured ones on average, and anion vacancies' 0.5 eV."}, "notes": ["Charges from +2 to −2 were calculated, in a supercell of 120 atoms whose images lie 11.2 Å apart. There, at one mean-value k-point, away from Γ, VASP relaxed 18 defect structures with PBEsol, and then, with r²SCAN, the best at each charge that the defect held. A relaxation stops, often at its first step in the second functional, once it is predicted to gain under 4 meV more in the first or 8 meV in the second, and that gain is counted. One that runs out of steps may have up to 50 meV left. The size correction (after Kumagai and Oba) uses a static permittivity of 11.9 to 15.7 by axis.", "Each charge's spin was chosen at a k-point that splits degenerate levels, and in PBEsol unless another came close there, so a higher one may be the true one. Only its likeliest places were calculated, so a lower one may have been missed. Only the nearest neighbours are listed, so longer bonds may be left out.", "The remaining notes are on the crystal's structure and ground state.", "The gap in r²SCAN is typically 20 to 30% too narrow, by our tests."], "caution": "Some of these results are doubtful; see the notes after them.", "values": {"host_band_gap_eV": 6.04, "stable_charges": [2, 1, 0, -2], "transition_levels": [{"charges": "+2/+1", "above_valence_band_eV": 0.74, "below_conduction_band_eV": 5.3}, {"charges": "+1/0", "above_valence_band_eV": 0.91, "below_conduction_band_eV": 5.12}, {"charges": "0/-2", "above_valence_band_eV": 2.37, "below_conduction_band_eV": 3.66}]}, "structure": {"cell": {"a": 7.373, "b": 10.47, "c": 11.136, "beta": 108.53}, "sites": [["Y", "4e", 0.0232, 0.0956, 0.3064], ["Y", "4e", 0.1624, 0.621, 0.5845], ["Y", "4e", 0.3394, 0.1272, 0.9382], ["Y", "4e", 0.476, 0.6098, 0.2146], ["Al", "4e", 0.217, 0.1798, 0.6277], ["Al", "4e", 0.3459, 0.6777, 0.886], ["O", "4e", 0.0738, 0.2349, 0.4807], ["O", "4e", 0.0777, 0.506, 0.3932], ["O", "4e", 0.2115, 0.0171, 0.653], ["O", "4e", 0.2107, 0.7366, 0.2526], ["O", "4e", 0.2309, 0.2387, 0.2687], ["O", "4e", 0.304, 0.5185, 0.8389], ["O", "4e", 0.3628, 0.731, 0.0378], ["O", "4e", 0.4334, 0.2391, 0.6163], ["O", "4e", 0.436, 0.5074, 0.608]], "relaxed_in": "r²SCAN", "starting_structure": "a measured one from the Crystallography Open Database"}, "ground_state": {"method": "r²SCAN", "program": "our DFT code", "energy_above_hull_meV_per_atom": 20, "magnetic_order": "none"}, "notes_on_the_results": {"notes": ["VASP then ran HSE06 on five of the defect's structures and on the perfect cell, with the atoms held. Those are the states that were stable in r²SCAN or might become so, and the hybrid hasn't tested any other charge. The valence-band top is the perfect cell's highest level, moved by r²SCAN's step from its k-point to the true top, and the gap of 6.0 eV is HSE06's by our DFT code.", "As the Fermi level rises through the gap, the defect's charge goes from +2 to +1, then 0, then −2. (+2/+1) lies 0.74 eV above the valence-band top and 5.30 eV below the conduction-band bottom. (+1/0) lies 0.91 eV above the valence-band top and 5.12 eV below the conduction-band bottom. (0/−2) lies 2.37 eV above the valence-band top and 3.66 eV below the conduction-band bottom. It takes more than one electron at once (negative U), and there the charge −1 lies 0.22 eV higher.", "Counting from the valence-band top, the study from r²SCAN's energies, in the same gap, has (+2/+1) at 0.43 eV; (+1/0) at 1.10 eV; (0/−2) at 2.30 eV.", "At a charge of −2, it has 2 Al at 1.83 Å and 1 Y at 2.26 Å. At a charge of 0, it has 1 O at 1.51 Å, and one O atom has moved 0.8 Å away from it. At a charge of +1, with one unpaired electron and 73% of the atoms' spin on two O, it has 1 O at 1.40 Å, and one O atom has moved 0.8 Å away from it. At a charge of +2, it has 2 O at 1.48 Å.", "At a charge of +1, HSE06 leaves a force of 2.0 eV/Å, net of any in the perfect cell, on an atom, so that state might gain up to some tenths of an eV by relaxing.", "The charge +1 is stable by only 0.09 eV, which is within this method's error, so it may not be stable at all. In the study in r²SCAN, the last hole at a charge of +2 and +1 is bound hardly more deeply, if at all, than one that traps itself in the perfect crystal, which gains 0.98 eV with its self-interaction avoided. So it may belong or pass to the host, and those charges may not be stable. HSE06 often makes so wide a gap too narrow, by a few tenths of an eV or, in the widest, by over 2 eV, so levels may lie further from one edge or both than is given, and one just inside the true gap may be missed."]}, "run_times": {"this_property": ["Our DFT code, r²SCAN single point (60 atoms, 12 k-points): 19 s on 4 vCPUs (AMD EPYC 9R45).", "Our DFT code, HSE06 single point with band energies (60 atoms, 6 k-points, bands at 1 k-point): 3.1 min on 32 vCPUs (AMD EPYC).", "Our DFT code, r²SCAN single point with band energies (60 atoms, 24 k-points, bands at 4 k-points): 19 s on 16 vCPUs (AMD EPYC).", "Our DFT code, r²SCAN DFPT Γ-point phonons, permittivity and Born charges with their ground state (60 atoms, 12 k-points, further k-points of its own for the field's response): 4.7 min on 16 vCPUs (AMD EPYC).", "pydefect, finite-size charge corrections, 21 runs: 2 to 3 s each on 4 vCPUs, summing to 47 s.", "Its runs, timed or not, include those on the perfect crystal, and the semilocal search for the defect's structures."]}}